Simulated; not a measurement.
{"formula": "MgHfIn2", "space_group": "P4/mmm", "property": "orbital make-up of the electronic states", "method": {"name": "r²SCAN, with Löwdin's projections of the states", "program": "our DFT code", "known_error": "In our tests on 61 crystals, our DFT code and VASP agreed within 0.05 eV on a centre and 1 point on a share nine times in ten, but another choice of orbitals often changes a share by 10 to 60% of itself, and typically moves a centre by 0.1 eV, or by 0.3 for an early metal's d and 0.7 for a metal's p."}, "notes": ["Our DFT code projects the states on free atoms' orbitals, made orthogonal by Löwdin's method, and our own script averages over energy, so counts and shares are approximate.", "A shell's centre is the mean energy of the middle 80% of its filled states, over all its element's atoms, and its marks are the means around their 10% and 90% points. Its count includes its share of the bonds, so a formally empty shell has one too.", "Energies are from the Fermi level, and states are counted down to −17 eV. A shell may have gaps between its marks, so its centre is a mean and needn't be a level. Weight in a distant band can pull a mark far out, and the centre too.", "Densities of states are of both spins, and are converged to about 5%, except beside narrow peaks and in dips. Those at the Fermi level are averaged over about 0.1 eV, so beside a steep edge they take in its tail.", "The rest of the states lies in shells that aren't named, such as most elements' outer s, or in no orbital, as between the atoms. Most metals' empty p shells aren't projected on, so their neighbours' counts and shares take in part of that weight.", "These states are calculated without spin–orbit coupling, which would split Hf 5d and In 5p."], "values": {"filled_shells": {"Hf 5d": {"electrons_per_atom": 3.5, "centre_eV": -2.12, "lower_mark_eV": -5.5, "upper_mark_eV": -0.4}, "In 5s": {"electrons_per_atom": 1.1, "centre_eV": -6.42, "lower_mark_eV": -9.1, "upper_mark_eV": -3.0}, "In 5p": {"electrons_per_atom": 2.5, "centre_eV": -3.46, "lower_mark_eV": -7.4, "upper_mark_eV": -1.2}}, "states_at_the_fermi_level_per_eV_per_atom": 0.32, "mean_states_per_eV_per_atom_in_ranges_from_the_fermi_level": {"−1.5 to 0 eV": 0.36, "−0.3 to 0 eV": 0.33, "0 to 0.3 eV": 0.32, "0 to 1.5 eV": 0.6}, "shares_at_the_fermi_level_percent": {"Hf 5d": 60, "In 5p": 23, "In 5s": 5, "the rest": 12}, "states_at_the_fermi_level_per_eV_per_atom_of_its_element": {"Hf 5d": 0.77, "In 5s": 0.035, "In 5p": 0.15}}, "structure": {"cell": {"a": 4.438, "c": 4.291}, "sites": [["Mg", "1a", 0, 0, 0], ["Hf", "1c", 0.5, 0.5, 0], ["In", "2e", 0, 0.5, 0.5]], "relaxed_in": "r²SCAN", "starting_structure": "a calculated one from the Alexandria database"}, "ground_state": {"method": "r²SCAN", "program": "our DFT code", "energy_above_hull_meV_per_atom": 6, "magnetic_order": "none"}, "notes_on_the_results": {"notes": ["Within 1.5 eV of the Fermi level the density of states, per eV and atom and averaged over about 0.1 eV, is highest (0.94) at +1.45 eV. Within 1.5 eV of the Fermi level it is lowest (0.28) at −0.80 eV."]}, "run_times": {"this_property": ["Our DFT code, r²SCAN single point with density of states (4 atoms, 8×8×8 k-mesh, 15×15×15 k-mesh for the density of states): 25 s on 4 vCPUs (AMD EPYC)."]}}